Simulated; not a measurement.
{"formula": "CoO2", "space_group": "Pbcn", "property": "electric field gradients and quadrupole couplings", "method": {"name": "r²SCAN+U (U = 2.3 eV on Co)", "program": "dft", "known_error": "In our tests on 74 crystals, none a known magnet or with a U, 83 quadrupole couplings lay typically 10% from the measured ones, but small ones can be far off, and in four salts with nearly degenerate d orbitals Fe's Mössbauer splittings were mostly 1.6 to 3 times too large."}, "notes": ["The gradients are for atoms at rest. Vzz is the tensor's principal value of largest size. A coupling is the size of eQVzz/h, for the isotope's tabulated quadrupole moment Q (Stone, IAEA, INDC(NDS)-0833, 2021).", "The gradients are those of the magnetic state, whose order, uneven filling of the orbitals or slight distortion can give a site a gradient or an asymmetry that the structure's symmetry forbids. Where it makes a site's atoms differ, the largest is given. An NQR line leaves out the hyperfine field of that order, which would split it.", "The remaining notes are on the crystal's structure and ground state.", "r²SCAN+U can choose the wrong magnetic order, or give one to a crystal that really has none."], "caution": "Some of these results are doubtful; see the notes after them.", "structure": {"cell": {"a": 3.988, "b": 5.282, "c": 4.797}, "sites": [["Co", "4c", 0, 0.1386, 0.25], ["O", "8d", 0.2492, 0.1105, 0.5767]], "relaxed_in": "r²SCAN+U (U = 2.3 eV on Co)", "starting_structure": "a calculated one from the Open Quantum Materials Database"}, "values": {"sites": {"Co": {"Vzz_1e21_V_per_m2": -1.79, "asymmetry": 0.94, "Vzz_axis": "at 68° to its shortest bond (to O)", "isotope": "59Co", "quadrupole_coupling_size_MHz": 18.2, "highest_NQR_line_MHz": 3.53}, "O": {"Vzz_1e21_V_per_m2": 2.93, "asymmetry": 0.74, "isotope": "17O", "quadrupole_coupling_size_MHz": 1.81, "highest_NQR_line_MHz": 0.5}}}, "ground_state": {"method": "r²SCAN+U", "program": "dft", "energy_above_hull_meV_per_atom": 140, "magnetic_order": "ferromagnetic"}, "notes_on_the_results": {"notes": ["By Löwdin's projections, Co's d orbitals hold 7.20 electrons, and dxy + dx²−y² − (dxz + dyz)/2 − dz² is −0.03, with z along the axis of Vzz. These counts move charge from anions to cations, so they compare only between sites with like neighbours, and to about 0.03 electron. A positive imbalance makes Vzz more positive, but uneven p orbitals, which aren't counted, often outweigh it.", "At O, a coarser mesh of k-points may change the gradient by up to a quarter, or by 0.04 × 10²¹ V/m² where it is small.", "Where the asymmetry is near 1, Vzz's sign and axis say little.", "The remaining notes are on the crystal's structure and ground state.", "Another structure of this formula, one from our own calculations in space group Pnnm, lies 11 meV per atom below the crystal.", "The crystal comes out as a metal with its U, which suits insulators: a U favours moments, and an order of charges or orbitals that would open a gap can be missed."]}, "run_times": {"this_property": ["r²SCAN+U single point with electric field gradients, 2 runs (12 atoms, spin-polarised): 47 s (882 k-points) and 55 s (1,800 k-points) on 16 vCPUs (Intel Xeon).", "r²SCAN+U single point (12 atoms, 896 k-points, spin-polarised): 46 s on 16 vCPUs (Intel Xeon).", "Together these used 39 vCPU-minutes."]}}